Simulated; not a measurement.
{"formula": "KInP", "space_group": "C2/m", "property": "spin–orbit splittings at the band edges", "method": {"name": "r²SCAN with spin–orbit coupling", "program": "dft", "known_error": "In our tests on 11 semiconductors with no atom heavier than tellurium, r²SCAN's split-off energies were typically 5% under the measured ones (in Carrier and Wei, arXiv:cond-mat/0403409), while its gaps are usually too narrow, and its spin splittings have had only one test against measurement (Sakano et al., arXiv:1205.3005)."}, "notes": ["The bands, and so the gap, were made self-consistent with spin–orbit coupling, with no atom moved.", "The crystal has an inversion, which with time reversal keeps every level twofold, so no band's spins are split.", "Coordinates of k are in the reciprocal axes of the conventional cell."], "caution": "The crystal's structure or ground state is in some doubt; see the notes after the results.", "structure": {"cell": {"a": 10.912, "b": 4.2, "c": 7.631, "beta": 100.89}, "sites": [["K", "4i", 0.1196, 0, 0.3348], ["In", "4i", 0.3779, 0, 0.0508], ["P", "4i", 0.1825, 0, 0.777]], "relaxed_in": "r²SCAN+rVV10", "starting_structure": "a calculated one from the Alexandria database"}, "values": {"r²SCAN_gap_without_the_coupling_eV": 0.98, "r²SCAN_gap_with_the_coupling_eV": 0.97, "valence_top_at": "near k = (1, 0.04, 0)", "conduction_bottom_at": "near k = (0.04, 0, −0.36)", "valence_spin_splitting_meV": 0, "valence_spin_splitting_coefficient_α_eV_Å": 0, "conduction_spin_splitting_meV": 0, "conduction_spin_splitting_coefficient_α_eV_Å": 0}, "ground_state": {"method": "r²SCAN+rVV10", "program": "dft", "energy_above_hull_meV_per_atom": 0, "magnetic_order": "none"}, "notes_on_the_results": {"notes": ["Without the coupling, neither edge is a threefold level that lies clear of the other bands, so no split-off energy is given.", "The remaining notes are on the crystal's structure and ground state.", "At its size, the gap in r²SCAN+rVV10 is typically 20 to 40% too narrow, by our tests, and can be under half the real one."]}, "run_times": {"this_property": ["r²SCAN single point, 2 runs (6 atoms): 12 s (60 k-points) and 12 s (225 k-points) on 4 vCPUs (Intel Xeon).", "r²SCAN single point with band energies, 3 runs (6 atoms, 60 k-points): from 4 s (bands at 40 k-points) to 7 s (bands at 118 k-points) on 4 vCPUs (AMD EPYC), summing to 17 s.", "r²SCAN+SOC single point with band energies (6 atoms, 60 k-points, with a search for the band edges over many further k-points): 7 s on 16 vCPUs (AMD EPYC).", "Together these used 4.6 vCPU-minutes."]}}